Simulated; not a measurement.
{"formula": "Cr2GeTe6", "space_group": "P-31m", "property": "one free layer's structure and bands, and the energy to peel it off the crystal", "method": {"name": "r²SCAN+rVV10", "program": "dft", "known_error": "Layers with moments or a Hubbard U are all but untested against measurement, and in our tests of r²SCAN+rVV10 on others its exfoliation energies lay within the wide scatter of measurements for three crystals and 35% under the one measurement for a fourth, and of gapless layers only graphene has been compared, whose work function it put 0.3 eV too low."}, "notes": ["Energies are for each Å² that the layer has in the crystal.", "The layer's values leave out spin–orbit coupling.", "The free layer keeps the order of spins that it has within the crystal, though the crystal as a whole is antiferromagnetic, and no other was tried.", "r²SCAN can give a metal moments that the real one lacks, so the layer's may be false, and so may the bands that it has with them.", "The shortest contact between the crystal's layers is Te–Te.", "The layer was relaxed with about 14 Å of vacuum between its images, keeping its symmetry, and wasn't tested for distortions or unstable vibrations. Its cell is converged to about 0.3% by its stress, with any steps made between relaxations in fixed cells.", "The space group and the ground state are the bulk crystal's, as are the sizes of the errors in the later notes, though their warnings about the method hold for the layer too.", "The remaining notes are on the crystal's structure and ground state.", "r²SCAN+rVV10 can give a metal moments that are too large, or that the real one lacks, and can choose the wrong order."], "caution": "Some of these results are doubtful; see the notes after them.", "structure": {"free_layer": {"layer_group_in_its_standard_setting": "p-31m", "cell": {"a": 6.517, "b": 6.517, "gamma": 120.0}, "columns": ["element", "x", "y", "height_Å", "moment_within_its_sphere_μB"], "atoms": [["Cr", 0.3333, 0.6667, 0.0, 2.97], ["Cr", 0.6667, 0.3333, 0.0, 2.97], ["Ge", 0.0, 0.0, 0.0, 0.03], ["Te", 0.0, 0.6507, -1.663, -0.09], ["Te", 0.3493, 0.3493, -1.663, -0.09], ["Te", 0.6507, 0.0, -1.663, -0.09], ["Te", 0.0, 0.3493, 1.663, -0.09], ["Te", 0.3493, 0.0, 1.663, -0.09], ["Te", 0.6507, 0.6507, 1.663, -0.09]], "relaxed_in": "r²SCAN+rVV10"}, "bulk_crystal": {"cell": {"a": 7.002, "c": 5.579}, "sites": [["Cr", "2c", "1/3", "2/3", 0], ["Ge", "1a", 0, 0, 0], ["Te", "6k", 0.3508, 0, 0.2643]], "relaxed_in": "r²SCAN+rVV10", "starting_structure": "a calculated one from the Alexandria database"}}, "values": {"exfoliation_energy_meV_per_Å2": 29.0, "exfoliation_energy_meV_per_atom": 137, "exfoliation_energy_without_relaxing_the_layer_meV_per_Å2": 41.7, "layer_band_gap_eV": 0.0, "layer_states_at_fermi_level_per_eV_per_atom": 0.38, "layer_work_function_eV": 5.42, "layer_magnetic_order": "ferromagnetic", "layer_net_moment_μB_per_formula_unit": 5.63, "layer_thickness_between_outermost_nuclei_Å": 3.33, "layer_strain_when_freed_percent": -6.9, "layer_spacing_in_the_crystal_Å": 5.58, "shortest_contact_between_layers_Å": 3.36}, "ground_state": {"method": "r²SCAN+rVV10", "program": "dft", "energy_above_hull_meV_per_atom": 62, "magnetic_order": "antiferromagnetic"}, "notes_on_the_results": {"notes": ["The layer's energy falls unusually far as it relaxes. That may mean that its electrons have settled in another state than the crystal's, and then its values are false.", "The remaining notes are on the crystal's structure and ground state.", "The Cr ions lie on a symmetry axis and, by a rough count from the net moment, may have their d level partly filled. Uniform strains that split it led to no clearly lower state, but no run started from a Jahn–Teller distortion that alternates from ion to ion. So r²SCAN+rVV10 could have missed a gap that needs such a distortion, or an order of the orbitals or charges."]}, "run_times": {"this_property": ["r²SCAN+rVV10 single point, 9 runs (spin-polarised): from 10 s (9 atoms, 64 k-points, cell with vacuum) to 3.5 min (18 atoms, 384 k-points) on 16 vCPUs (AMD EPYC), summing to 13 min.", "r²SCAN+rVV10 relaxation in a fixed cell, 7 runs (9 atoms, 64 k-points, spin-polarised, cell with vacuum): from 9 s (4 steps) to 17 s (5 steps) on 16 vCPUs (AMD EPYC), summing to 94 s.", "r²SCAN+rVV10 single point with band energies (9 atoms, 81 k-points, bands at 54 k-points, spin-polarised, cell with vacuum): 32 s on 16 vCPUs (AMD EPYC).", "Together these used 4.2 vCPU-hours."]}}